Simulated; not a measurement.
{"formula": "AgSbTeO6", "space_group": "P-31c", "property": "large polarons", "method": {"name": "r²SCAN, by Fröhlich's model and Feynman's solution of it, from the band masses, the Born charges and the vibrations at Γ", "program": "dft", "known_error": "In our tests on six simple semiconductors and halides, the electrons' coupling lay within 20% of the value that follows from measurements in five (listed by Devreese, arXiv:cond-mat/0004497) and was half of it in CuCl (whose measured phonon we took from memory), and holes, edges of d or f bands and compounds of Pb, Bi or Po weren't tested."}, "notes": ["Spin–orbit coupling is left out. Where an edge is made of the levels of Sb or Te, other than s levels, it can change that carrier's mass severalfold, and the other values change with the mass.", "Masses are in electron masses, at the polar phonons' energy from each band edge, and α is the Fröhlich coupling. The model leaves out short-range forces, which can trap a carrier whatever its α.", "The remaining notes are on the crystal's structure and ground state.", "r²SCAN puts Cu's and Ag's filled d levels too high, so such a compound's gap is typically 0.8 to 1.5 eV too narrow, and can close."], "caution": "Some of these results are doubtful; see the notes after them.", "structure": {"cell": {"a": 5.25, "c": 10.4}, "sites": [["Ag", "2b", 0, 0, 0], ["Sb", "2c", "1/3", "2/3", 0.25], ["Te", "2d", "2/3", "1/3", 0.25], ["O", "12i", 0.0082, 0.3812, 0.6455]], "relaxed_in": "r²SCAN", "starting_structure": "a calculated one from the Alexandria database"}, "values": {"electron_frohlich_coupling": 1.42, "electron_polaron_binding_meV": 69, "electron_polaron_mass_m_e": 0.45, "hole_frohlich_coupling": 3.99, "hole_polaron_binding_meV": 208, "hole_polaron_mass_m_e": null, "mean_longitudinal_polar_phonon_meV": 48}, "ground_state": {"method": "r²SCAN", "program": "dft", "energy_above_hull_meV_per_atom": 0, "magnetic_order": "none"}, "notes_on_the_results": {"notes": ["ε∞ is 4.05 and ε₀ is 8.84, and 1/ε∞ − 1/ε₀, as a mean over directions, is 0.133. The longitudinal polar modes that screen most lie between 12 and 84 meV. One mean stands for them only roughly.", "Electrons, at Γ: the conductivity mass is 0.35, and α uses ⟨√m⟩² = 0.35. Summed over the polar modes, α is 1.42, and with a mean phonon of 47 meV the length √(ħ/2mω) is 15.2 Å. The polaron is bound by 68.7 meV, and its mass is 0.45.", "Holes, at Γ: the conductivity mass is 1.8, and α uses ⟨√m⟩² = 2.8, over 2 bands. Summed over the polar modes, α is 3.99, and with a mean phonon of 49 meV the length √(ħ/2mω) is 5.2 Å. The polaron is bound by 208 meV, and its mass is 88. With the band's anisotropy, the coupling adds to the polaron's mass, to first order, as α = 11.27 would in a round band. The bands' mixing, which is left out, would make the polaron heavier. By direction and band, the masses run from about 0.68 to 380 or more, so one mass stands for them only roughly. The polaron's mass counts as no value, since at so strong a coupling it rises steeply with any error in α, and the carrier may trap itself. Many carriers would lie further from the edge than the band was followed, so the conductivity mass and the polaron's mass are rough. At 0.81 Å⁻¹ from this edge the band is still within 0.02 eV of it, so these carriers' values are rough.", "Each band within 0.12 eV of an edge is calculated out to 0.4 Å⁻¹ from it, and interpolated smoothly between the calculated directions. The conductivity mass is from the carriers' mean squared speed in those bands, by Boltzmann's weights. Their kT is set to two fifths of the phonons' energy, so that a parabolic band's current would be carried at that energy.", "For the coupling and the range of masses, a band is taken as a parabola in each direction, which understates α and the polaron's mass where it flattens further out. Where it doesn't reach the phonons' energy, the parabola is fitted where it comes nearest to that, and is rough. In the coupling, a split-off band counts by its Boltzmann factor at 300 K, or is left out if it's over 0.04 eV away and flat in some direction. A polaron's mass is the conductivity mass times the factor that Feynman's whole solution gives for the ellipsoid that best fits its band.", "With so narrow a calculated gap, ε∞ and a light band's mass can be far off, and the polarons' values with them."]}, "run_times": {"this_property": ["r²SCAN DFPT Γ-point phonons, permittivity and Born charges with their ground state (18 atoms, 196 k-points, further k-points of its own for the field's response): 8 s on one H100 GPU.", "r²SCAN single point with band energies, 5 runs (18 atoms, 108 k-points): from 8 s (bands at 7 k-points) to 1.8 min (bands at 169 k-points) on 4 vCPUs, summing to 2.9 min.", "Together these used 11 vCPU-minutes and 8 s of an H100."]}}